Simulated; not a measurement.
{"formula": "AgAu6", "space_group": "R-3", "property": "optical response and colour of a metal", "method": {"name": "r²SCAN", "program": "dft", "known_error": "In our tests on 21 metals, its reflectance near 633 nm missed the measured one by 4 percentage points in the median, but by 19 to 28 in copper, TiN and AuAl₂, and in an earlier test by 38 in VN."}, "notes": ["The spectrum is that of independent particles, without local fields or spin–orbit coupling. The free electrons' damping isn't calculated, but taken as 0.1 eV. The transitions between bands are smeared by 0.1 eV, and their lifetimes, which would smooth peaks and dips, are left out.", "A reflectance is a flat surface's at normal incidence, and the colour is that of its mirror reflection in daylight. They and ε are means over polarisations. The film is free-standing and has that mean ε, and the sunlight is AM1.5G. The sphere is far smaller than the wavelength, and a value for a range is a mean over photon energy.", "r²SCAN puts the filled d bands of Au too high, so any transitions from them begin too low, in a true metal by some tenths of an eV.", "The lowest plasmon is taken as the first energy at which ε₁ rises through zero with an ε₂ under 2, or under 5 if that zero is sharp."], "structure": {"cell": {"a": 12.29, "c": 2.825}, "sites": [["Ag", "3a", 0, 0, 0], ["Au", "18f", 0.0501, 0.8112, 0.6466]], "relaxed_in": "r²SCAN", "starting_structure": "a calculated one from the Alexandria database"}, "values": {"unscreened_plasma_energy_of_free_electrons_eV": 8.48, "least_unscreened_plasma_energy_over_polarisations_eV": 8.19, "polarisation_of_plasmon_and_onset": "none, as they are those of the mean ε", "lowest_plasmon_eV": null, "interband_onset_eV": null, "reflectance_percent": {"450 nm": 51, "550 nm": 74, "633 nm": 86, "650 nm": 88}, "permittivity_at_633_nm": {"ε1": -13, "ε2": 3.9}, "interband_ε2": {"0.5 eV": 48, "0.75 eV": 11, "1 eV": 4.4, "1.25 eV": 2.2, "1.5 eV": 1.3, "2 eV": 3.1, "3 eV": 5.3, "5 eV": 4.3}, "plasmonic_quality_−ε1/ε2_at_633_nm": 3.3, "colour_CIELAB": {"L*": 89, "a*": 2, "b*": 20, "C*": 20}, "sunlight_absorbed_by_an_opaque_piece_percent": 17, "daylight_through_a_10_nm_film_percent": 53, "width_of_hyperbolic_range_eV": 0.0, "absorption_of_a_small_sphere_in_water_um2_per_um3": {"400 to 700 nm": 36, "700 to 1350 nm": 0.73}, "mean_interband_ε2_from_800_to_2500_nm": 8.8}, "ground_state": {"method": "r²SCAN", "program": "dft", "energy_above_hull_meV_per_atom": 30, "magnetic_order": "none"}, "notes_on_the_results": {"notes": ["The free electrons' plasma energy is 8.48 eV (8.2 across c and 9.0 along c). The mean ε₁ first rises through zero at 4.81 eV, but with an ε₂ of 4.5 that is too damped to count as a plasmon. With such a loss a zero counts only if its width is under a fifth of its energy, and this one's width is more than that energy. The mean ε has no plasmon up to 23 eV.", "Up to 8 eV, the mean ε₂ of the transitions between bands has a local peak of 5.9 at 3.8 eV. It is already over 1 at 0.3 eV, the lowest energy that is looked at, so no onset is given.", "The absorption of a small sphere of it in water has no strong, clear peak between 0.5 and 5 eV. The sphere's plasmon needs ε₁ near −3.5 and a small ε₂.", "From 4.77 eV to 4.84 eV, ε₁ is negative for one polarisation and positive for another. But to count as hyperbolic it has to be larger in size than ε₂ in both, and no such range is 0.05 eV wide. Within that stretch it comes nearest at 4.80 eV, where ε is −0.03 + 4.5i across c and 0.05 + 4.5i along c."]}, "run_times": {"this_property": ["r²SCAN single point with independent-particle optics (7 atoms, 540 k-points, 107 bands, k·p interpolation between the k-points): 98 s on 4 vCPUs (AMD EPYC)."]}}